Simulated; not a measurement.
{"step": "NCCN* → 2 CN*", "face": "Ir(211)", "about": "Part of a survey of atoms and small clusters of C, B, Si and P, some with N or O, which a precursor or co-reactant might leave in the thermal atomic layer deposition of Ir on itself. The slab was cut from the crystal at rev-vdW-DF2's lattice (a = 3.859 Å), and is 8.5 Å thick, with its lowest 50% of atoms held. It has (111) terraces three atoms wide, between (100) steps. In rev-vdW-DF2's tests of this slab with Cl, CO and an adatom, a finer k-mesh than the energies' moved an energy of adsorption by up to 0.008 eV (0.4%), a wider cell (where the site was the same) by 0.009 eV (0.5%), and more held layers by 0.02 eV (1.2%), where the percentages are of those energies' mean size.", "method": "Plane-wave PAW DFT in our DFT code. rev-vdW-DF2 made the structures and vibrations, from starts that learned potentials proposed, and r²SCAN+rVV10, optB88-vdW and RPBE are single points on those structures. optB88-vdW is close kin to rev-vdW-DF2, so their agreement shows little, and RPBE has no dispersion, so it binds large fragments too weakly. A star marks what is adsorbed. Each fragment is alone in its cell on a clean face, where a film that grows is crowded and rough. Energies are electronic, with no zero-point energy unless they say so. The slab is Ir72, with its lowest 36 atoms held, in a cell of 1.09 nm² by 25 Å, with a dipole correction. Its k-mesh is 2×2 shifted for structures and 3×3 shifted for energies, which are extrapolated from a Gaussian smearing of 0.2 eV. Each energy had a search for lower electronic states. rev-vdW-DF2's also tested for a magnet, and the other methods have spin only where it found one. Wavenumbers are with the slab held still, so by the reduced mass the stretch of a bond to one of its atoms is too low, by up to about half where that atom is much the lighter. Reactants and products are each at their lowest found, and apart, from runs that aren't among those timed here. Atoms count as bonded within 1.22 times the sum of their covalent radii plus 0.1 Å, and hollows of different stacking aren't told apart.", "search": "The learned potential PET-MAD began 18 scans and 40 guesses with the bonds half made, and refined the lowest, which it also tried at 24 other places. Another learned potential climbed from 32 copies of the lowest tops. DFT tried 4 of the lowest paths, and a lower one may exist. Moves between sites and conformers are taken to be faster than the step. One calculator jumped between all these structures, which is the likely cause of any warning on its trajectory's energy.", "known_errors": ["Against 15 barriers of small molecules on Ru, Rh, Ir and NiAl, derived from measurements (three are those of functionals that match molecular beams, one of them RPBE), the mean absolute error was 0.41 eV (46% of the mean size) in rev-vdW-DF2, 0.50 (55%) in r²SCAN+rVV10, 0.35 (39%) in optB88-vdW and 0.16 (18%) in RPBE. On average rev-vdW-DF2 put the 7 from the gas 0.56 eV (77%) too low, the 5 splittings on the surface 0.29 eV (31%) too low and the 3 recombinations 0.28 eV (22%) too high. In rev-vdW-DF2, 29 differences between them of over 0.2 eV (0.87 on average) were 58% off, and 86% had the right sign. So rev-vdW-DF2 missed our pass mark (0.2 eV and 25%, with differences under 50% off and 85% right in sign). RPBE met it. Trends between faces are barely tested. No measured case had a halogen, a precursor or a large ligand, or was on Mo or a silicide.", "No measured case had B, Si, P, a bare cluster or a C–C scission, and the error in an energy of formation grows with each atom.", "A random 162 steps were searched again on PET-MAD alone, about three times as hard and from another seed. In rev-vdW-DF2 its top was over 0.1 eV lower (about 14% of a typical barrier) in 24, and that much higher in 11. Only 10 of the lower ones were converged saddles that lead to the products, and those were at most 0.5 eV lower.", "As a test of the program alone, VASP made r²SCAN+rVV10 single points on the same structures for 1099 steps of smaller fragments without spin. Its barriers differed from our DFT code's by a mean 0.004 eV (0.6% of their mean size), and by at most 0.03."], "outcome": "The top is a saddle that was converged on DFT's forces, with a negative curvature along its mode. DFT relaxations from its two sides gave the structures before and after it. Those could stop at 0.05 eV/Å, so either may be a shelf and no true minimum.", "top_above_the_reactants_eV": {"rev-vdW-DF2": 0.6, "r²SCAN+rVV10": 0.5, "optB88-vdW": 0.52, "RPBE": 0.45, "range": "0.15 eV, 29% of their mean size (0.10 eV without RPBE)"}, "reaction_energy_eV": {"rev-vdW-DF2": -1.45, "r²SCAN+rVV10": -1.68, "optB88-vdW": -1.24, "RPBE": -1.01, "range": "0.67 eV, 50% of their mean size (0.44 eV without RPBE)", "signs": "agree"}, "rates": {"about": "By transition-state theory, at kT/h over the highest in free energy of the top and the two sides, with no tunnelling, diffusion or count of equivalent paths. Where two fragments meet, a constant is per site, and is to be multiplied by both coverages. The adsorbate's atoms vibrate harmonically on a rigid slab, with imaginary modes and those under 50 cm⁻¹ raised to that, which understates the entropy of what is loosely bound.", "°C": [200, 300, 400], "forward": {"rev-vdW-DF2_zero_point_change_to_the_top_eV": -0.08, "rev-vdW-DF2_prefactor_over_the_top_at_300_°C_per_s": "1.9e+13", "log10_rate_constant_per_s": {"rev-vdW-DF2": [7.6, 8.7, 9.4], "r²SCAN+rVV10": [8.7, 9.6, 10.2], "optB88-vdW": [8.5, 9.4, 10.1], "RPBE": [9.2, 10.0, 10.6], "range": [1.6, 1.3, 1.2], "range_without_RPBE": [1.1, 0.9, 0.8]}}, "backward": {"rev-vdW-DF2_zero_point_change_to_the_top_eV": -0.02, "rev-vdW-DF2_prefactor_over_the_top_at_300_°C_per_s": "2.3e+14", "log10_rate_constant_per_s": {"rev-vdW-DF2": [-7.4, -3.5, -0.8], "r²SCAN+rVV10": [-8.7, -4.6, -1.7], "optB88-vdW": [-4.3, -0.9, 1.4], "RPBE": [-1.1, 1.7, 3.6], "range": [7.6, 6.3, 5.3], "range_without_RPBE": [4.4, 3.7, 3.1]}}}, "in_rev-vdW-DF2": {"apart": {"NCCN*": "N to 3 Ir; C to 2 Ir", "CN*": "C to 3 Ir; N to 2 Ir"}, "along_the_path": {"before": {"eV_against_the_top_on_the_structures_mesh": -0.56, "parting_C2–C3_Å": 1.36, "bonded": "N to 1 Ir (×2); C to 1 Ir (×2)"}, "top": {"eV_against_the_top_on_the_structures_mesh": 0.0, "parting_C2–C3_Å": 1.9, "bonded": "N to 1 Ir; C to 2 Ir; C to 1 Ir; N to 2 Ir"}, "after": {"eV_against_the_top_on_the_structures_mesh": -0.22, "parting_C2–C3_Å": 2.72, "bonded": "N to 1 Ir; C to 2 Ir; N to 2 Ir"}}, "at_the_top": {"bonds_to_the_slab_Å": {"N1–Ir(s)": [2.17], "C2–Ir(s)": [1.95, 2.29], "C3–Ir(s)": [2.37], "N4–Ir(s)": [2.02, 2.32]}, "own_bonds_Å": {"N1–C2": 1.22, "C2–C3": 1.9, "C3–N4": 1.21}, "bader_charge_e": -0.85, "bader_charges_e": {"N1": -1.07, "C2": 0.65, "C3": 0.82, "N4": -1.25}, "work_function_eV": {"clean": 5.53, "with_it": 5.92}, "d_band_centre_of_the_bonded_atoms_when_clean_eV": -1.9, "largest_move_of_a_slab_atom_Å": 0.13, "wavenumbers_cm-1": "349i 70 101 230 262 311 335 349 378 541 1719 1775", "structure_Å": "N1 0.00 0.00 2.17; C2 0.82 -0.74 1.65; C3 2.30 -1.72 2.33; N4 3.01 -2.46 1.69; Ir(s) -0.60 0.14 0.08; Ir(s) 1.58 -1.61 0.07; Ir(s) 3.77 -3.41 0.08"}}, "run_times": ["a search for a fragment's poses with the learned potential PET-MAD (76 atoms): 879 s on 16 vCPUs (Intel Xeon).", "a search for a step's saddles with the learned potential PET-MAD (76 atoms): 556 s on 16 vCPUs (AMD EPYC).", "rev-vdW-DF2 search for a saddle and its ends in our DFT code, with the learned potential PET-MAD choosing the steps, 2 runs (76 atoms): 445 to 816 s each on 16 vCPUs (AMD EPYC).", "rev-vdW-DF2 relaxation of a slab in our DFT code (72 atoms): 37 s on 16 vCPUs (AMD EPYC).", "rev-vdW-DF2 single point on a slab in our DFT code, with a search for lower electronic states, 3 runs (72 to 76 atoms): 23 to 512 s each on 16 vCPUs (AMD EPYC, Intel Xeon).", "r²SCAN+rVV10 single point on a slab in our DFT code, with a search for lower electronic states, 2 runs (72 to 76 atoms): 120 to 246 s each on 16 vCPUs (AMD EPYC, Intel Xeon).", "optB88-vdW single point on a slab in our DFT code, with a search for lower electronic states, 2 runs (72 to 76 atoms): 48 to 63 s each on 16 vCPUs (AMD EPYC).", "RPBE single point on a slab in our DFT code, with a search for lower electronic states, 2 runs (72 to 76 atoms): 37 to 51 s each on 16 vCPUs (AMD EPYC).", "searches for saddles and their ends with a learned potential, and not DFT (76 atoms): 15 s on one shared H100.", "rev-vdW-DF2 force constants of an adsorbate by finite differences in our DFT code (76 atoms): 577 s on 16 vCPUs (Intel Xeon)."]}